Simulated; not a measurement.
{"formula": "Rb3Au3Cl8", "space_group": "C2/c", "property": "band gap under pressure", "method": {"name": "r²SCAN+rVV10, from cells of slightly less and more volume with the shape and atoms relaxed, at 0 K", "program": "dft", "known_error": "In our tests of r²SCAN on nine mostly stiff crystals without moments, the gap's dE/d ln V was on average 1.0 eV from the measured one and its dE/dP 7 meV per GPa, though a soft crystal's error per GPa can be many times that."}, "notes": ["The slopes leave out spin–orbit coupling, which can change them."], "caution": "The crystal's structure or ground state is in some doubt; see the notes after the results.", "values": {"gap_slope_with_pressure_meV_per_GPa": -106, "gap_slope_with_log_volume_eV": 2.09, "least_direct_gap_slope_with_log_volume_eV": 2.09, "hydrostatic_bulk_modulus_GPa": 19.7}, "structure": {"cell": {"a": 11.713, "b": 7.483, "c": 17.843, "beta": 99.93}, "sites": [["Rb", "4e", 0, 0.0147, 0.25], ["Rb", "8f", 0.1824, 0.5119, 0.5742], ["Au", "4a", 0, 0, 0], ["Au", "8f", 0.1099, 0.4966, 0.8049], ["Cl", "8f", 0.0365, 0.2909, 0.8801], ["Cl", "8f", 0.0661, 0.2226, 0.426], ["Cl", "8f", 0.1842, 0.0181, 0.0756], ["Cl", "8f", 0.2079, 0.3006, 0.2426]], "relaxed_in": "r²SCAN+rVV10", "starting_structure": "a measured one from the Crystallography Open Database"}, "ground_state": {"method": "r²SCAN+rVV10", "program": "dft", "energy_above_hull_meV_per_atom": 0, "band_gap_eV": 0.58, "band_gap_with_spin_orbit_eV": 0.52, "magnetic_order": "none"}, "notes_on_the_results": {"notes": ["With 2% less and more volume (steps of 0.02 in ln V), and the shape and atoms relaxed, the pressure changes by +0.42 and −0.37 GPa, which is a bulk modulus of 19.7 GPa. Each 1% of volume changes a by 0.31%, b by 0.40% and c by 0.26%, and the angles too.", "The r²SCAN+rVV10 gap changes by −41 meV when squeezed and by +43 meV when stretched, so dE/d ln V is 2.09 eV and dE/dP is −106.1 meV per GPa.", "The gap stays direct, so the least direct gap has nearly the same slope.", "The remaining notes are on the crystal's structure and ground state.", "Its volume ends 6% smaller than in the measured structure from which it began, which is beyond the usual error.", "In our tests on compounds of Rh, Ir, Pd, Pt or Au with oxygen or a halogen, so narrow a gap in r²SCAN+rVV10 was typically 45 to 65% narrower than HSE06's, which may itself be too wide."]}, "run_times": {"this_property": ["r²SCAN+rVV10 relaxation in a fixed cell, 7 runs (28 atoms, 64 k-points): from 24 s (2 steps) to 56 s (3 steps) on 16 vCPUs, summing to 4.6 min.", "r²SCAN+rVV10 single point with band energies, 3 runs (28 atoms, bands at 34 k-points): from 14 s (36 k-points) to 25 s (32 k-points) on 16 vCPUs, summing to 57 s.", "Together these used 89 vCPU-minutes."]}}